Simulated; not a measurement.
{"formula": "LaVO4", "space_group": "P2_1/c", "property": "the optical frequencies, with the atoms that move in each", "method": {"name": "lattice dynamics at Γ, starting from the crystal as relaxed in PBEsol", "program": "our DFT code", "run_in": "PBEsol", "as_run": ["Our DFT code calculated the vibrations at Γ by perturbation theory in PBEsol, for the relaxed crystal."], "in_general": "The harmonic frequencies at the zone centre of the primitive cell are calculated in the ground state's own method and magnetic order, for a metal or an insulator. They leave out the longitudinal shift, anharmonicity and the rest of the zone, so they can't show that a crystal is stable. Against 15 or more crystals' measurements, r²SCAN's and HSE06's highest frequency was typically 2 or 3% off, more if soft. Our DFT code gives the force constants, or VASP the forces on displaced atoms, from which our own scripts take them. The scripts impose the crystal's symmetry and the acoustic sum rule, and find the modes."}, "notes": ["Our DFT code calculated the vibrations at Γ by perturbation theory in PBEsol, for the relaxed crystal."], "structure": {"cell": {"a": 6.661, "b": 7.245, "c": 8.324, "beta": 125.54}, "sites": [["La", "4e", 0.1751, 0.1565, 0.2781], ["V", "4e", 0.3137, 0.6653, 0.1989], ["O", "4e", 0.1091, 0.6553, 0.6135], ["O", "4e", 0.1805, 0.0024, 0.7551], ["O", "4e", 0.3437, 0.6054, 0.0171], ["O", "4e", 0.3888, 0.2214, 0.1179]], "relaxed_in": "PBEsol", "starting_structure": "a measured one from the Crystallography Open Database"}, "values": {"lowest_optical_vibration_at_Γ_in_cm⁻¹": 67, "highest_vibration_at_Γ_without_the_longitudinal_shift_in_cm⁻¹": 885}, "notes_on_the_results": {"notes": ["Optical vibrations at Γ in cm⁻¹, each with the element that has the largest share of its kinetic energy: 67 (71% La), 71 (76% La), 78 (76% La), 89 (72% La), 91 (61% La), 96 (55% O), 102 (74% La), 104 (83% La), 117 (79% La), 119 (62% O), 126 (76% La), 128 (62% O), 134 (59% O), 143 (63% O), 152 (55% O), 155 (46% O), 155 (73% O), 156 (91% O), 164 (36% La), 167 (40% V), 169 (50% La), 185 (48% O), 189 (78% O), 197 (81% O), 202 (55% O), 219 (85% O), 224 (84% O), 227 (75% O), 228 (75% O), 238 (74% O), 249 (79% O), 250 (97% O), 253 (93% O), 281 (89% O), 290 (92% O), 295 (81% O), 299 (94% O), 320 (85% O), 320 (94% O), 338 (96% O), 346 (87% O), 358 (95% O), 360 (94% O), 377 (95% O), 381 (89% O), 383 (88% O), 390 (89% O), 416 (78% O), 420 (93% O), 424 (72% O), 428 (76% O), 430 (95% O), 470 (81% O), 771 (65% O), 773 (67% O), 778 (65% O), 790 (67% O), 795 (64% O), 796 (68% O), 813 (71% O), 824 (71% O), 833 (69% O), 837 (79% O), 841 (69% O), 854 (98% O), 855 (86% O), 867 (98% O), 873 (83% O), 885 (78% O). In a polar crystal these are the transverse frequencies.", "Each element's frequency in cm⁻¹, if one of its atoms moved in every primitive cell, all in step, with the other atoms held, as a root mean square over sites and directions: La 128, V 509 and O 484. The root mean square of all the frequencies at Γ, with the three acoustic ones as zero, is 450 cm⁻¹."]}, "run_times": {"this_calculation": ["Our DFT code, PBEsol DFPT Γ-point phonons with their ground state (24 atoms, 36 k-points): 38 s on 16 vCPUs (AMD EPYC)."]}}